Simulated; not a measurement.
{"formula": "NpCCl", "space_group": "C2/m", "property": "magnetic ground state among collinear orders", "method": {"name": "r²SCAN+rVV10", "program": "dft", "known_error": "On compounds of Ce, Yb and the actinides in our tests, it told rightly whether a magnet has a net moment or is an antiferromagnet in 29 of 41, and gave moments to 30 of 43 that have no magnetic order."}, "notes": ["The moments are spins alone, and a site's is that within a sphere whose radius is about 0.4 of its atom's shortest bond.", "The values with spin–orbit coupling rest on a further run, with no atom moved and the spins started along c. All the others leave it out. A small change in an actinide's spin doesn't show that the coupling matters little.", "A partly filled 5f shell has several states in r²SCAN, and a calculation can end in one that is up to 0.1 eV per atom above the lowest, with another gap and another ranking of the magnetic orders.", "The moments on neptunium are the spins alone, without the orbital moment, which opposes the spin and is usually as large or larger. The real moments on neptunium, and their order, may be quite different, or they may vanish.", "r²SCAN puts the filled 5f levels of neptunium too high and the empty ones too low, so the real gap may be much wider than r²SCAN's.", "With spin–orbit coupling a gap in r²SCAN+rVV10 is usually too narrow, so it needn't be nearer the real one than the gap without."], "caution": "Some of these results are doubtful; see the notes after them.", "values": {"magnetic_order": "antiferromagnetic", "kind_of_order_is_decided_in_this_method": false, "net_moment_μB_per_formula_unit": 0.0, "site_moments_μB": {"Np": [3.12, -3.12], "C": [0.05, -0.05]}, "with_spin_orbit": {"sizes_of_spin_moments_μB": {"Np": 2.94}}, "without_it_on_the_same_k_points": {"sizes_of_spin_moments_μB": {"Np": 3.12}}, "list_of_orders_from_another_structure_or_filling": [{"order": "spins opposed in all of the Np–Np pairs at 3.44 Å, none at 3.75 Å, all at 6.68 Å and none at 6.81 Å", "energy_meV_per_magnetic_atom": -234}, {"order": "the ground state's order (spins opposed in all of the Np–Np pairs at 3.44 Å, none at 3.75 Å, 2/3 at 6.68 Å and all at 6.81 Å)", "energy_meV_per_magnetic_atom": -233}, {"order": "spins opposed in none of the Np–Np pairs at 3.44 Å, all at 3.75 Å, half at 6.68 Å and none at 6.81 Å", "energy_meV_per_magnetic_atom": -147}, {"order": "spins opposed in none of the Np–Np pairs at 3.44 Å, all at 3.75 Å, half at 6.68 Å and all at 6.81 Å", "energy_meV_per_magnetic_atom": -138}, {"order": "parallel spins", "energy_meV_per_magnetic_atom": 0}]}, "structure": {"cell": {"a": 7.268, "b": 3.701, "c": 9.187, "beta": 93.53}, "sites": [["Np", "4i", 0.1501, 0, 0.1551], ["C", "4i", 0.419, 0, 0.0331], ["Cl", "4i", 0.1651, 0, 0.6546]], "relaxed_in": "r²SCAN+rVV10", "starting_structure": "a calculated one from the Alexandria database"}, "ground_state": {"method": "r²SCAN+rVV10", "program": "dft", "energy_above_hull_meV_per_atom": 0}, "notes_on_the_results": {"notes": ["By their coarse meshes of k-points, the list's energies can be several meV off.", "The runs in the list of orders had another structure, spin state or filling of the orbitals than the ground state, so their energies don't measure the coupling of its spins.", "Spins are opposed in all of the Np–Np pairs at 3.48 Å and in none at 3.70 Å. The spins form alternating (012) layers, 1.4 Å apart.", "This is the lowest state found from 17 collinear starts. The list's distances and energies, per Np, are from rougher runs with fewer k-points, on the structure to which parallel spins first relaxed. With the two compared states relaxed and with the full k-points, this state lies 229 meV per Np below parallel spins. The list leaves out further states, from −89 up. In the list, the states at −147, −138 and 0 are metals.", "Its orders lie further apart than couplings of spins could put them, mostly by their fillings of the 5f orbitals, so the order is in doubt."]}}